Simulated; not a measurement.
{"property": "capture of carriers at a defect's level", "host": "monoclinic HfO₂", "formula": "HfO2", "space_group": "P2_1/c", "defect": "N on a site of O next to Si on a site of Hf", "symbol": "N_O–Si_Hf", "level": "(-1/-2)", "lies_on": "site 2 of O's 2 kinds (3 Hf at a mean 2.08 Å in the crystal)", "method": "Every value is calculated by DFT, and not measured, in our plane-wave PAW DFT code. Each is under its method's name: the screened hybrid HSE06; DD-r²SCAN, which is r²SCAN with a share of 1/ε∞ = 0.22 of unscreened exact exchange; the middle-range hybrid HISS; or plain r²SCAN, whose gap is too narrow. The cell has 144 sites, on r²SCAN's lattice, with one mean-value k-point and smooth cutoffs centred on 510 eV (HSE06 and HISS) and 540 eV (DD-r²SCAN and r²SCAN). Each charge's start came from a search of many sites, shapes and spins in r²SCAN and HSE06, on an earlier build. HSE06 relaxed those starts. To find two states that a downhill path joins, one charge's structure is then given the other charge and relaxed. Each method relaxed both states at those spins, and followed each along the line through the minima, with closed shells kept unpolarised. Lower electronic states were searched for at both minima's structures, and not at the other points. The points take a looser SCF tolerance than the default, which moved a test's energy by under 0.2 meV. Where the carrier leaves its orbital on the defect, the difference of the two curves is extended as a straight line. Levels have Kumagai and Oba's correction (Phys. Rev. B 89, 195205), and count from that method's own band edges. The ions beyond the cell are added, as a second vibration that a point charge displaces, to the relaxation energies, Huang–Rhys factors, light, barriers and cross-sections. Cross-sections follow Alkauskas, Yan and Van de Walle (Phys. Rev. B 90, 075202), on each method's anharmonic curves. All take HSE06's electron–phonon coupling with the bands within 26 meV of the edge, uncorrected for the cell's charge, and a point charge's Sommerfeld factor at HSE06's harmonic mean mass. That analysis is by our own code. There is no spin–orbit coupling, dispersion term, vibrational entropy or narrowing of the gap by vibrations.", "lab_check": {"result": "This kind missed most of the marks that were set before it was compared with measurements. Only its levels passed. The figures are HSE06's, mostly for Si, Ge and GaN, and no gate oxide or silicon nitride was checked.", "levels": "Passed in HSE06 and DD-r²SCAN, and missed in the other two. 55 of 57 were found, and missed by 0.13 eV on average (10% of the gap), and by up to 0.67. DD-r²SCAN's missed by 0.13, HISS's by 0.18 and r²SCAN's by 0.28. Differences within a host missed by 0.14 eV, which is 90% of their mean size, though those over 0.2 eV had the right sign in 93% of pairs. The only three in oxides (Ga₂O₃ and ZnO) were all about 0.4 eV too shallow (34 to 71% of their depth). HSE06's gaps of GaN and AlN are 8% too narrow, and the other hybrids' 5 to 16% too wide. Oxides' gaps may be further off.", "relaxation_energies": "Missed. 20 were too large by 0.17 eV on average (53% of the measured mean), as an offset and not a factor, and the other hybrids' were larger still. In GaN about 0.07 eV of that comes from how the measured ones are defined. Changes within a host were good to 28%, and those over 0.1 eV had the right sign in 96% of pairs. Ten phonon energies were 37% too low, largely as they leave out the ions beyond the cell.", "light": "Missed. All 16 energies were too low, by 0.45 eV on average (17%; DD-r²SCAN's missed by 12% and HISS's by 11%) and by up to 1.3 in ZnO, though changes over 0.2 eV within a host all had the right sign. Ten widths in GaN were within 11% on average, but their order was unreliable.", "cross_sections": "Missed badly. 30 of 44 got a value. The 16 that release under three times their relaxation energy were off by a median factor of 10, and by up to 10⁵. The other 14 were off by a median factor of about 6,000, and by up to 10¹⁰ or more, nearly all too low, as were all 7 at attractive centres.", "barriers": "Missed. The cross-sections' own had a value for only 11, which missed by 0.02 eV on average, or as much as their size. Of the 16 classical barriers on the curves, 8 were under 0.1 eV, and the rest were 0.12 to 2.3 eV. So a high barrier or a small cross-section here doesn't show that the real capture is slow."}, "known_error": "A random sample, of 69 levels of 25 defects, was repeated in HSE06 in a cell about twice as large, at one k-point. In gaps over 2 eV the levels moved by 0.3% of the gap on average, the relaxation energies by 1.5% of their mean and the barriers by 5% of theirs. In narrower gaps those were 1.3%, 7% and 27%, the last mostly in a few cases. Cross-sections typically moved under twofold, but at worst by over 10⁵ (in Ge). By the later, fuller set of those repeats, about one in nine distances between the minima, and one in seven Huang–Rhys factors, moved by 10% or more. Searching 26 crossings in all coordinates changed their barriers by about 20% of their mean, and lowered 5 by over 0.1 eV. In a small cell, VASP's HSE06 repeated 172 sums of the two relaxation energies to 0.3% of their mean in the wider gaps, and to 0.5% in the narrower. In one more it ended in another electronic state, and was 55% higher. A barrier that rests on an extended curve is rough. Searching 61 defects again, with three times the random moves, found a lower state at 7 of their 183 stable charges (4%).", "definitions": "Q is the mass-weighted distance along the straight line from the higher charge's minimum (x = 0) to the lower's (x = 1). A charge's relaxation energy is its energy at the other's structure above its own minimum. Its phonon energy is from the cell's curvature along Q about that minimum, and its Huang–Rhys factor counts the phonons in its relaxation. A barrier on the curves is the least classical energy at which the two states meet, with the carrier at its band's edge. Tunnelling or a crossing off the line can make a real activation energy far lower, and a repulsive centre's field adds to it. Marcus's is (released − λ)²/4λ, for the mean relaxation energy λ, where the two are within twofold. A capture is inverted if it releases more than the final charge's relaxation energy. Light's energies are vertical ones, between the level and that band's edge. They're given where they lie in the gap and both charges keep the carrier on the defect, and don't show that it glows. A width is at half height, for a Gaussian. It takes one vibration along the line for all those in the cell, and so is narrower than they would give wherever soft and stiff ones both take part. A cross-section is for direct capture by many phonons alone, into one final structure, and is the coefficient over √(3kT/m), with the density-of-states mass. It leaves out capture through excited or hydrogen-like states, other vibrations, Auger capture and light, so a real one can be far larger. The carrier is taken to be in its band, though many oxides trap holes by themselves. A host's atom between the sites, with an empty site beside it, has sometimes just swung aside by about 1 Å, with its bonds whole. A small v is a vacancy.", "notes_with_values_in_HSE06_unless_they_name_another_method": ["In this host HSE06 traps a hole with no defect, about 0.11 eV from its band's edge. So a defect binds one only by as much as its level is deeper than that.", "Some of these results are doubtful; see the notes after them."], "band_gap_eV": {"HSE06": 5.72, "DD-r²SCAN": 6.58, "HISS": 6.58, "r²SCAN": 4.59}, "level_above_valence_band_eV": {"HSE06": 5.01, "DD-r²SCAN": 5.4, "HISS": 5.65, "r²SCAN": 4.12}, "distance_between_the_minima_u½Å": {"HSE06": 5.45, "DD-r²SCAN": 5.57, "HISS": 5.57, "r²SCAN": 5.34}, "longest_move_of_an_atom_Å": {"HSE06": 0.78, "DD-r²SCAN": 0.8, "HISS": 0.81, "r²SCAN": 0.77}, "part_of_each_relaxation_energy_from_ions_beyond_the_cell_eV": 0.28, "states": [{"charge": -1, "net_spin_μB": 0, "structure_in_HSE06": "One N lies on a 3-fold site of O, with 1 Si at 1.70 Å, 2 Hf at 2.06 to 2.17 Å and 1 O at 2.51 Å. One Si lies 0.74 Å from a 7-fold site of Hf, with 3 O at 1.65 to 1.75 Å, 1 N at 1.70 Å and 1 Hf at 2.84 Å. Those two atoms are 1.70 Å apart.", "relaxation_energy_eV": {"HSE06": 1.8, "DD-r²SCAN": 1.87, "HISS": 1.95, "r²SCAN": 1.64}, "phonon_energy_meV": {"HSE06": 47, "DD-r²SCAN": 48, "HISS": 49, "r²SCAN": 46}, "Huang_Rhys_factor": {"HSE06": 36.0, "DD-r²SCAN": 36.0, "HISS": 37.0, "r²SCAN": 33.0}}, {"charge": -2, "net_spin_μB": 1, "structure_in_HSE06": "One N lies on a 3-fold site of O, with 1 Si at 1.68 Å, 2 Hf at 2.00 to 2.11 Å and 2 O at 2.53 to 2.55 Å. One Si lies 0.66 Å from a 7-fold site of Hf, with 1 N at 1.68 Å, 2 O at 1.68 to 1.72 Å and 1 Hf at 2.84 Å. Those two atoms are 1.68 Å apart.", "relaxation_is_a_rough_one_from_an_extended_curve_in": "HSE06, DD-r²SCAN, HISS and r²SCAN", "relaxation_energy_eV": {"HSE06": 1.82, "DD-r²SCAN": 2.12, "HISS": 2.25, "r²SCAN": 1.73}, "phonon_energy_meV": {"HSE06": 26, "DD-r²SCAN": 27, "HISS": 28, "r²SCAN": 26}, "Huang_Rhys_factor": {"HSE06": 62.0, "DD-r²SCAN": 71.0, "HISS": 75.0, "r²SCAN": 59.0}}], "electron_capture": {"reaction": "N_O–Si_Hf(-1) + e⁻ → N_O–Si_Hf(-2)", "centre": "repulsive", "energy_released_eV": {"HSE06": 0.71, "DD-r²SCAN": 1.18, "HISS": 0.93, "r²SCAN": 0.47}, "barrier_rests_on_an_extended_curve_in": "HSE06, DD-r²SCAN, HISS and r²SCAN", "Marcus's_barrier_eV": {"HSE06": 0.17, "DD-r²SCAN": 0.08, "HISS": 0.16, "r²SCAN": 0.22}, "absorbed_light_that_frees_the_carrier_eV": {"HSE06": 2.52, "DD-r²SCAN": 3.05, "HISS": 2.88, "r²SCAN": 2.1}, "direct_multiphonon_cross_section_at_300_K_cm²": {"HSE06": 4.3e-22, "DD-r²SCAN": 5e-20, "HISS": 1.1e-22, "r²SCAN": 3.3e-23}, "its_range_among_the_hybrids_in_decades": 2.7, "in_HSE06": {"coupling_eV_per_u½Å": 0.014, "coupling_taken_at": "N_O–Si_Hf(-2)", "Sommerfeld_factor_at_300_K": 0.009, "coefficient_at_300_K_cm³_per_s": 4e-15, "cross_section_cm²": {"150 K": "under 1e-24", "450 K": 3.3e-20}, "its_activation_energy_near_300_K_eV": 0.32}}, "hole_capture": {"reaction": "N_O–Si_Hf(-2) + h⁺ → N_O–Si_Hf(-1)", "centre": "attractive", "energy_released_eV": {"HSE06": 5.01, "DD-r²SCAN": 5.4, "HISS": 5.65, "r²SCAN": 4.12}, "barrier_on_the_curves_eV": {"HSE06": "not found, as the level stops moving", "DD-r²SCAN": "not found, as the level stops moving", "HISS": "not found, as the level stops moving", "r²SCAN": "not found, as the level stops moving"}, "Marcus's_barrier_eV": {"HSE06": 1.41, "DD-r²SCAN": 1.46, "HISS": 1.5, "r²SCAN": 0.88}, "emitted_light_eV": {"HSE06": 3.2, "DD-r²SCAN": 3.53, "HISS": 3.7, "r²SCAN": 2.48}, "its_width_at_0_K_eV": {"HSE06": 0.41, "DD-r²SCAN": 0.41, "HISS": 0.41, "r²SCAN": 0.4}, "no_cross_section": "The curves give none."}, "agreement_between_methods": {"the_level_lies": {"in the gap's upper half": "HSE06, DD-r²SCAN, HISS and r²SCAN"}, "the_electron's_capture_is": {"not inverted": "HSE06, DD-r²SCAN, HISS and r²SCAN"}, "the_hole's_capture_is": {"inverted": "HSE06, DD-r²SCAN, HISS and r²SCAN"}, "range_of_λ_among_the_hybrids_as_percent_of_its_mean": 15}, "atoms_in_HSE06": {"orbital_that_takes_the_carrier": "By Löwdin's projections at x = 0.43 and one k-point, which can make like atoms differ, it has 49% on Si1 (mostly p), 6% on N1 (mostly p) and 6% on O3 (mostly p), and 3% on the half of the atoms that is furthest from the defect.", "bonds_and_near_distances_that_change_most_Å_from_-1_to_-2": ["O3–Si1 1.747 → 2.754", "Hf5–O3 2.492 → 2.137", "Hf3–O3 2.383 → 2.134", "Hf4–O3 2.284 → 2.061", "O6–Hf1 2.442 → 2.313", "Hf6–O5 2.313 → 2.188"], "columns": "atom | place at x = 0, in Å from the defect's middle | move to x = 1, in Å | moments at x = 0 and 1, in μB | Bader charges likewise", "nearest_atoms": ["N1 | -0.53 -0.67 0.04 | -0.28 -0.03 0.09 | 0.00 0.07 | -1.97 -1.97", "Si1 | 0.53 0.67 -0.04 | -0.11 -0.21 0.23 | 0.00 0.54 | 3.21 2.47", "O1 | -0.06 1.80 1.02 | -0.08 -0.01 0.04 | 0.00 0.05 | -1.55 -1.54", "O2 | 0.05 1.18 -1.56 | 0.19 -0.16 0.14 | 0.00 0.05 | -1.52 -1.53", "O3 | 2.14 1.22 -0.41 | 0.62 0.32 -0.36 | 0.00 0.03 | -1.55 -1.38", "Hf1 | -1.72 -2.18 0.77 | -0.12 -0.10 0.03 | 0.00 0.01 | 2.70 2.69", "Hf2 | -1.49 -0.19 -1.85 | 0.01 0.00 0.04 | 0.00 0.01 | 2.70 2.70", "O4 | -2.99 -1.25 -0.85 | -0.09 -0.01 -0.03 | 0.00 0.01 | -1.41 -1.41", "Hf3 | 1.44 2.51 -2.29 | 0.07 -0.05 0.05 | 0.00 0.01 | 2.77 2.77", "Hf4 | 3.17 2.81 0.86 | 0.03 0.00 -0.07 | 0.00 0.01 | 2.78 2.77", "O5 | 2.14 3.85 -0.84 | -0.07 0.12 0.00 | 0.00 0.00 | -1.42 -1.41", "Hf5 | 3.65 -0.22 -1.79 | 0.00 0.09 0.01 | 0.00 0.01 | 2.75 2.77", "O6 | -2.96 -3.87 2.02 | -0.01 -0.02 -0.02 | 0.00 0.00 | -1.41 -1.41", "Hf6 | 1.02 5.47 0.37 | 0.01 0.00 -0.01 | 0.00 0.00 | 2.76 2.77"]}, "curves_in_HSE06": {"columns": "x | Q in u½Å | the cell's energy in eV above its own minimum, of N_O–Si_Hf(-1) | of N_O–Si_Hf(-2). Brackets mark a point that the curve leaves out, as one charge's electrons are changing their state there or before it, and a dash one that wasn't obtained.", "points": ["-0.41 | -2.24 | 2.669 | (3.685)", "-0.33 | -1.80 | 1.456 | (2.473)", "-0.24 | -1.30 | 0.633 | (1.651)", "-0.17 | -0.95 | 0.293 | (1.311)", "0.00 | 0.00 | 0.000 | (1.011)", "0.14 | 0.78 | 0.109 | (1.052)", "0.29 | 1.56 | 0.339 | 0.928", "0.43 | 2.34 | 0.602 | 0.673", "0.57 | 3.11 | 0.856 | 0.409", "0.71 | 3.89 | 1.087 | 0.191", "0.86 | 4.67 | 1.302 | 0.049", "1.00 | 5.45 | 1.518 | 0.000", "1.24 | 6.77 | 1.954 | 0.147", "1.49 | 8.11 | 2.569 | 0.600", "1.75 | 9.52 | 3.474 | 1.404", "2.01 | 10.97 | 4.765 | 2.620"]}, "host_crystal": {"primitive_cell_Å": ["5.1136 0.0000 -0.0068", "0.0000 5.1816 0.0000", "-0.8647 0.0000 5.2237"], "supercell_matrix": [[-1, 2, -1], [1, 2, 1], [2, -1, -1]], "nearest_image_Å": 12.4, "means_over_directions_in_r²SCAN": {"optical_permittivity": 4.55, "static_permittivity": 17.6, "mean_longitudinal_optical_phonon_meV": 83}, "masses_of_one_band_and_valley_in_HSE06": {"electron": {"density_of_states": 1.6, "harmonic_mean": 1.3}, "hole": {"density_of_states": 3.1, "harmonic_mean": 2.7}}}, "notes_on_the_results": {"notes_with_values_in_HSE06_unless_they_name_another_method": ["This N_O–Si_Hf(-1) lies 0.46 eV above the lowest that was found at that charge, which lies on site 1 of O's 2 kinds (4 Hf at a mean 2.20 Å in the crystal). The level between the two charges' lowest states, which needs a change of site, is at 5.47 eV from the valence band's edge.", "In the search for starts this pair at -2 lay above its separated parts at every Fermi level, so there it isn't bound, and would last only while they can't move.", "In HSE06, DD-r²SCAN, HISS and r²SCAN the level stops moving along the line before it reaches the valence band. An excited state, which an extended curve may follow, or other motions could still take it there, so this doesn't show that holes are captured slowly.", "In HSE06, DD-r²SCAN, HISS and r²SCAN an atom moves by over 0.6 Å, so one straight vibration describes the change only roughly."]}, "run_times": ["HSE06 relaxation and search for lower electronic states in our DFT code, 4 runs (144 atoms): 32 to 43 s each on one H100.", "HSE06 in our DFT code: both charges' relaxations, the points of both curves, and the searches for lower electronic states (144 atoms): 264 s on one H100.", "HSE06 relaxation of the perfect supercell, and band edges in the primitive cell, in our DFT code (144 atoms): 19 s on one H200.", "HSE06 electron–phonon couplings with the band edges in our DFT code (144 atoms): 113 s on one H100.", "DD-r²SCAN in our DFT code: both charges' relaxations, the points of both curves, and the searches for lower electronic states (144 atoms): 344 s on one H100.", "DD-r²SCAN relaxation of the perfect supercell, and band edges in the primitive cell, in our DFT code (144 atoms): 17 s on one H200.", "HISS in our DFT code: both charges' relaxations, the points of both curves, and the searches for lower electronic states (144 atoms): 317 s on one H100.", "HISS relaxation of the perfect supercell, and band edges in the primitive cell, in our DFT code (144 atoms): 49 s on one H200.", "r²SCAN in our DFT code: both charges' relaxations, the points of both curves, and the searches for lower electronic states (144 atoms): 1,613 s on 32 vCPUs (AMD EPYC 9755).", "r²SCAN relaxation of the perfect supercell, and band edges in the primitive cell, in our DFT code (144 atoms): 20 s on 32 vCPUs (AMD EPYC)."]}